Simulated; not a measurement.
{"formula": "Cu2MgSiSeS3", "space_group": "Cm", "property": "point defect", "of": {"defect": "S on Se's site"}, "method": {"name": "HSE06 supercell at one k-point, with the atoms held where r²SCAN left them after a search in PBEsol, and corrected for its size", "program": "VASP 6.6.1, with our DFT code for the band gap and the permittivities, and pydefect 0.10.1 for the correction"}, "notes": ["Charges from +2 to −2 were calculated, in a supercell of 48 atoms whose images lie 10.1 Å apart. There, at one mean-value k-point, away from Γ, VASP relaxed 16 defect structures with PBEsol, and then, with r²SCAN, the best at each charge that the defect held. A relaxation stops, often at its first step in the second functional, once it is predicted to gain under 4 meV more in the first or 8 meV in the second, and that gain is counted. One that runs out of steps may have up to 50 meV left. The size correction (after Kumagai and Oba) uses a static permittivity of 8.4 to 8.6 by axis.", "An electron that might trap itself beside it wasn't sought. Only the nearest neighbours are listed, so longer bonds may be left out.", "The remaining notes are on the crystal's structure and ground state.", "r²SCAN puts Cu's and Ag's filled d levels too high, so such a compound's gap is typically 0.6 to 1.1 eV too narrow, and can close."], "caution": "Some of these results are doubtful; see the notes after them.", "values": {"host_band_gap_eV": 2.69, "stable_charges": [0], "transition_levels": []}, "structure": {"cell": {"a": 7.73, "b": 7.718, "c": 6.441, "beta": 126.28}, "sites": [["Cu", "4b", 0, 0.236, 0], ["Mg", "2a", 0.4921, 0, 0.4727], ["Si", "2a", 0.9837, 0, 0.4826], ["Se", "2a", 0.3494, 0, 0.746], ["S", "2a", 0.8867, 0, 0.7336], ["S", "4b", 0.3639, 0.2769, 0.234]], "relaxed_in": "r²SCAN", "starting_structure": "a calculated one from the Open Quantum Materials Database"}, "ground_state": {"method": "r²SCAN", "program": "our DFT code", "energy_above_hull_meV_per_atom": 15, "magnetic_order": "none"}, "notes_on_the_results": {"notes": ["VASP then ran HSE06 on three of the defect's structures and on the perfect cell, with the atoms held. Those are the states that were stable in r²SCAN or might become so, and the hybrid hasn't tested any other charge. The valence-band top is the perfect cell's highest level, moved by r²SCAN's step from its k-point to the true top, and the gap of 2.7 eV is HSE06's by our DFT code.", "The defect is neutral at every Fermi level, with no level found in the gap. No positive state was found to be stable in the gap. No negative state was found to be stable in the gap (though the crossing (0/−2) lies only 0.19 eV inside the conduction band).", "Counting from the valence-band top, the study from r²SCAN's energies, in the same gap, has no level in the gap.", "At a charge of 0, it has 1 Si at 2.14 Å, 2 Cu at 2.32 Å and 1 Mg at 2.47 Å, where Se had 1 Si at 2.28 Å, 2 Cu at 2.44 Å and 1 Mg at 2.57 Å.", "HSE06 often makes so wide a gap too narrow, by a few tenths of an eV or, in the widest, by over 2 eV, so levels may lie further from one edge or both than is given, and one just inside the true gap may be missed."], "on_the_method": {"known_error": "This sort of defect wasn't checked systematically, but donors' levels deeper than 0.1 eV were 0.3 eV from measured ones on average, and anion vacancies' 0.5 eV."}}, "run_times": {"this_property": ["Our DFT code, r²SCAN single point (8 atoms, 60 k-points): 10 s on 4 vCPUs (AMD EPYC).", "Our DFT code, HSE06 single point with band energies (8 atoms, 60 k-points, bands at 3 k-points): 53 s on 16 vCPUs (AMD EPYC).", "Our DFT code, r²SCAN single point with band energies (8 atoms, 128 k-points, bands at 4 k-points): 16 s on 4 vCPUs (AMD EPYC).", "Our DFT code, r²SCAN DFPT Γ-point phonons, permittivity and Born charges with their ground state (8 atoms, 100 k-points, further k-points of its own for the field's response): 38 s on 16 vCPUs (AMD EPYC).", "pydefect, finite-size charge corrections, 17 runs: 2 to 3 s each on 4 vCPUs (AMD EPYC), summing to 35 s.", "Its runs, timed or not, include those on the perfect crystal, and the semilocal search for the defect's structures."]}}